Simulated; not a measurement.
{"formula": "CrFeSi", "space_group": "Cmmm", "property": "relaxed structure and formation energy", "method": {"name": "r²SCAN", "program": "dft", "known_error": "On magnetic metals in our tests, it missed measured formation enthalpies by 0.08 eV per atom and volumes by 2% on average. Its competing phases and elements may have used any of our builds. Put on one zero, their energies agreed within 0.13 meV per atom in nine of ten, but about one magnetic run in fifty ended in another state."}, "notes": ["A learned potential took the relaxation's first steps, and DFT finished it. No distortion of lower symmetry was looked for, except any that an order of spins or orbitals brings, so the crystal may be unstable against one.", "The hull is built from a list of measured and predicted phases of these elements, in the same method. Most of those were relaxed by a learned potential and then loosely by DFT, which in a few left the potential's cell as it was.", "In our tests the cohesive energies of 22 transition metals missed by 0.4 eV per atom on average, and a compound carries its elements' errors in proportion.", "The states at the Fermi level are averaged over about 0.1 eV.", "A label such as Cr1 counts that element's sites, in the structure's order.", "Our list of phases has no other structure of this formula, so none was compared.", "r²SCAN puts the magnetic metals Cr, Fe and Co too low in energy beside many of their compounds, so one that has been made can seem unstable, most of all where that element is among its competing phases. In our tests, the formation energies of CoSb, Co₂P, Zr₂Co, HfCo₂, FeGe, FeSi and Cr₃Si lay about 0.1 to 0.2 eV per atom above measured ones, but those of Pt's alloys with Cr or Fe (CrPt₃, FePt, FePt₃ and Fe₃Pt) lay about as far below.", "r²SCAN can give a metal moments that are too large, or that the real one lacks, and can choose the wrong order."], "structure": {"cell": {"a": 3.822, "b": 12.009, "c": 2.88}, "sites": [["Cr", "2a", 0, 0, 0], ["Cr", "2c", 0.5, 0, 0.5], ["Fe", "4i", 0, 0.3294, 0], ["Si", "4j", 0, 0.169, 0.5]], "relaxed_in": "r²SCAN", "before_relaxation": {"source": "a calculated one from the Alexandria database", "space_group": "Cmmm", "cell": {"a": 3.85, "b": 12.083, "c": 2.814}, "sites": [["Cr", "2a", 0, 0, 0], ["Cr", "2c", 0.5, 0, 0.5], ["Fe", "4i", 0, 0.3285, 0], ["Si", "4j", 0, 0.1655, 0.5]]}}, "values": {"formation_energy_eV_per_atom": -0.114, "energy_above_hull_meV_per_atom": 106, "cohesive_energy_eV_per_atom": 4.39, "band_gap_eV": 0.0, "states_at_fermi_level_per_eV_per_atom": 0.48, "unenhanced_sommerfeld_coefficient_mJ_per_K2_per_mol_of_atoms": 1.14, "density_g_per_cm3": 6.83, "volume_Å3_per_atom": 11.02, "magnetic_order": "antiferromagnetic", "kind_of_order_is_decided_in_this_method": true, "net_moment_μB_per_formula_unit": 0.0, "dimensions_of_bonding": 3, "is_polar": false, "nearest_neighbours_Å": {"Cr–Cr": 2.39, "Fe–Si": 2.39}, "neighbours": {"Cr1": "6 Cr (4 at 2.39 and 2 at 2.88 Å), 4 Si at 2.49 Å and 4 Fe at 2.80 Å", "Cr2": "6 Cr (4 at 2.39 and 2 at 2.88 Å), 4 Fe at 2.50 Å and 4 Si at 2.79 Å", "Fe": "6 Si (4 at 2.39 and 2 at 2.41 Å), 4 Cr (2 at 2.50 and 2 at 2.80 Å) and 4 Fe (2 at 2.70 and 2 at 2.88 Å)", "Si": "6 Fe (4 at 2.39 and 2 at 2.41 Å), 4 Cr (2 at 2.49 and 2 at 2.79 Å) and 2 Si at 2.73 Å"}, "lowest_mixture_of_other_formulas": [{"formula": "Cr5Si3", "space_group": "P6_3/mcm", "share_of_atoms": 0.533, "formation_energy_eV_per_atom": -0.216, "structure_is_by_analogy": true}, {"formula": "Fe3Si", "space_group": "Pm-3n", "share_of_atoms": 0.4, "formation_energy_eV_per_atom": -0.217, "structure_is_from": "our own calculations"}, {"formula": "FeSi", "space_group": "P2_13", "share_of_atoms": 0.067, "formation_energy_eV_per_atom": -0.276, "structure_is_from": "the Materials Project"}], "energy_above_that_mixture_meV_per_atom": 106}, "notes_on_the_results": {"notes": ["The formation energy is relative to antiferromagnetic bcc Cr, ferromagnetic bcc Fe and diamond Si.", "The Cr₅Si₃ in the mixture lies 29 meV per atom below a measured form, which is in space group I4/mcm (COD 1527284).", "The Fe₃Si in the mixture lies 15 meV per atom below a measured form, which is in space group Fm-3m (COD 9015475)."]}, "run_times": {"relaxation_and_ground_state": ["The learned potential PET-OMat, first guess at the structure, which DFT may not use (6 atoms): 11 s on 4 vCPUs (Intel Xeon).", "r²SCAN single point, 6 runs (6 atoms, spin-polarised): from 36 s (168 k-points) to 3.1 min (640 k-points, light settings) on 4 vCPUs, summing to 11 min.", "r²SCAN relaxation, 2 runs (6 atoms, 560 k-points): 15 s (7 steps) and 24 s (9 steps) on 4 vCPUs (AMD EPYC).", "r²SCAN relaxation, 7 runs (spin-polarised): from 9 s (6 atoms, 560 k-points, 7 steps) to 27 s (12 atoms, 280 k-points, 12 steps) on 16 vCPUs (AMD EPYC), summing to 1.8 min.", "r²SCAN single point, 25 runs: from 7 s (6 atoms, 672 k-points, light settings) to 23 s (12 atoms, 336 k-points, spin-polarised, light settings) on 4 vCPUs, summing to 6.6 min.", "r²SCAN single point, 8 runs (12 atoms, spin-polarised): from 9 s (360 k-points, light settings) to 22 s (648 k-points) on 16 vCPUs, summing to 1.8 min.", "r²SCAN single point with band energies (12 atoms, 648 k-points, bands at 307 k-points, spin-polarised): 20 s on 16 vCPUs (Intel Xeon).", "Together these used 2.3 vCPU-hours."]}}